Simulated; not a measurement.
{"formula": "Ba4SbN", "space_group": "C2/c", "property": "Mössbauer parameters", "of": {"nucleus": "121Sb"}, "method": {"name": "r²SCAN+rVV10", "program": "dft", "known_error": "In our tests its isomer shifts missed 16 measured ones by 0.5 mm/s on average, and its quadrupole couplings missed 83 measured ones of various elements, three of them Sb's, by 10% in the median."}, "notes": ["The parameters are for atoms at rest. Velocities are for the γ ray of 37.13 keV.", "The hyperfine field rests on the calculated magnetic order, leaves out its orbital and dipolar parts, and isn't given as a value. At Sb in Pd₂MnSb it was 15% too large (Phys. Rev. C 13, OSTI 7362589).", "The isomer shift is against InSb, from the density at the nucleus by a straight line that is fitted to the measured shifts of 16 sites. In our tests that line put InSb itself at +0.47 mm/s, and not at zero. How well it ranks similar crystals hasn't been tested.", "Spin–orbit coupling is left out, which can move the gradients at and beside Sb. In our tests it moved some heavy elements' by next to nothing, and Bi's in Bi₂Se₃ by over half.", "The remaining notes are on the crystal's structure and ground state.", "r²SCAN+rVV10 can give a metal moments that are too large, or that the real one lacks, and can choose the wrong order."], "caution": "Some of these results are doubtful; see the notes after them.", "values": {"sites": {"Sb": {"isomer_shift_mm_per_s": 1.04, "quadrupole_coupling_mm_per_s": null, "contact_hyperfine_field_T": null}}}, "structure": {"cell": {"a": 9.198, "b": 16.285, "c": 8.691, "beta": 121.6}, "sites": [["Ba", "8f", 0.1734, 0.219, 0.1713], ["Ba", "8f", 0.2072, 0.0454, 0.5185], ["Sb", "4e", 0, 0.8721, 0.25], ["N", "4e", 0, 0.1276, 0.25]], "relaxed_in": "r²SCAN+rVV10", "starting_structure": "a calculated one from the Alexandria database"}, "ground_state": {"method": "r²SCAN+rVV10", "program": "dft", "energy_above_hull_meV_per_atom": 131, "magnetic_order": "ferromagnetic", "kind_of_order_is_decided_in_this_method": false}, "notes_on_the_results": {"notes": ["The run for the nuclei lost most of the crystal's weak moments, so its values aren't those of the magnetic state.", "At Sb the quadrupole coupling comes out as 1.47 mm/s in size. That isn't given as a value, since a coarser mesh of k-points changes it by 0.61 mm/s.", "At Sb the calculation gives a contact hyperfine field of zero.", "The remaining notes are on the crystal's structure and ground state.", "The magnetic order is undecided, since a rougher run with opposed spins, which are slight within the atomic spheres, ended near or below parallel spins and wasn't followed up."]}, "run_times": {"this_property": ["r²SCAN+rVV10 single point with electric field gradients, 2 runs (12 atoms, spin-polarised): 5.3 min (360 k-points) and 13 min (162 k-points) on 16 vCPUs."]}}